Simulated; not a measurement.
{"formula": "Ag2Al2TeS3", "space_group": "C2", "property": "band gap under pressure", "method": {"name": "r²SCAN, from cells of slightly less and more volume with the shape and atoms relaxed, at 0 K", "program": "dft", "known_error": "In our tests of r²SCAN on nine mostly stiff crystals without moments, the gap's dE/d ln V was on average 1.0 eV from the measured one and its dE/dP 7 meV per GPa, though a soft crystal's error per GPa can be many times that."}, "notes": ["The slopes leave out spin–orbit coupling, which can change them.", "The remaining notes are on the crystal's structure and ground state.", "r²SCAN puts Cu's and Ag's filled d levels too high, so such a compound's gap is typically 0.6 to 1.1 eV too narrow, and can close."], "structure": {"cell": {"a": 12.043, "b": 5.796, "c": 6.028, "beta": 117.45}, "sites": [["Ag", "4c", 0.1412, 0, 0.8708], ["Al", "4c", 0.1313, 0.544, 0.3967], ["Te", "2a", 0, 0.3008, 0], ["S", "2b", 0, 0.7446, 0.5], ["S", "4c", 0.2496, 0.2874, 0.6989]], "relaxed_in": "r²SCAN", "starting_structure": "a calculated one from the Open Quantum Materials Database"}, "values": {"gap_slope_with_pressure_meV_per_GPa": 33.6, "gap_slope_with_log_volume_eV": -2.02, "least_direct_gap_slope_with_log_volume_eV": -2.08, "hydrostatic_bulk_modulus_GPa": 59.9}, "ground_state": {"method": "r²SCAN", "program": "dft", "energy_above_hull_meV_per_atom": 49, "band_gap_eV": 2.07, "band_gap_with_spin_orbit_eV": 2.02, "magnetic_order": "none"}, "notes_on_the_results": {"notes": ["With 2% less and more volume (steps of 0.02 in ln V), and the shape and atoms relaxed, the pressure changes by +1.25 and −1.14 GPa, which is a bulk modulus of 59.9 GPa. Each 1% of volume changes a by 0.38%, b by 0.37% and c by 0.23%, and the angles too.", "The r²SCAN gap changes by +39 meV when squeezed and by −42 meV when stretched, so dE/d ln V is −2.02 eV and dE/dP is 33.6 meV per GPa.", "The least direct gap changes by +41 meV when squeezed and by −43 meV when stretched, so its dE/d ln V is −2.08 eV and its dE/dP is 34.7 meV per GPa."]}, "run_times": {"this_property": ["r²SCAN relaxation in a fixed cell, 9 runs (8 atoms, 200 k-points): from 5 s (1 step) to 68 s (5 steps) on 16 vCPUs, summing to 2.7 min.", "r²SCAN single point with band energies, 3 runs (8 atoms, 60 k-points, bands at 66 k-points): 15 to 16 s each on 4 vCPUs (AMD EPYC), summing to 46 s.", "Together these used 46 vCPU-minutes."]}}